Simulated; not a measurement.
{"subject": "A step of wet etching: the Si–N bond of Si(OH)₂–NH in the ring Si(OH)₂NH(SiH₂NH)₂, attacked in water by HF, with 3 further water molecules", "context": "The cluster is a free molecule that stands for one site of silicon nitride, with no lattice to hold it. The etchant is met in dilute HF. Clusters and etchants are crossed systematically, so this needn't be a workable etch, and one step's rate isn't a film's etch rate.", "cluster_smiles": "O[Si:1]1(O)N[SiH2]N[SiH2][NH:2]1", "etchant_smiles": "[FH:3]", "numbered_atoms": "1 is the centre, 2 leaves it, and 3 or an atom like it attacks. Protons on N, O, S and halogens are free to move, so the names are of the starting forms.", "total_charge": 0, "method": {"search": "A learned potential (OrbMol-v2), with a correction for the solvent that we fitted to DFT, searched at random for the complexes, intermediates and saddles, with protons passing directly or by way of the other molecules. It kept only paths on which the named etchant breaks the named bond, though a water may bind the centre too, and which leave the cluster's other bonds whole. So an attack by another of the molecules, on another bond or on a capping group may be faster. Most of that search ran on a quicker network that we taught to copy the potential, which then refined the lowest. All structures are closed shells, so no path by way of radicals, or of the solid's own electrons and holes, was searched.", "structures_and_vibrations": "B3LYP-D4 in PySCF, in a C-PCM continuum of water with SMD's radii (but at least 2 Å for metals), then converged the lowest candidates, followed each saddle downhill to both its ends by relaxations in short steps, and gave the vibrations, by differences of its forces. Its basis is def2-SVP on H to F, and def2-TZVP on heavier atoms without the main groups' f functions, with diffuse functions on N, chalcogens and halogens. Every structure, vibration and energy here is from DFT or beyond. ", "energies": "Final energies are single points by PySCF, in the def2-TZVPD basis with density fitting, in SMD's continuum of water at 25 °C, with SMD18's radii for Br and I and at least 2 Å for each metal. Elements past Kr have def2's scalar-relativistic core potentials, and there is no other relativity, no spin–orbit coupling and no counterpoise correction. The second continuum is C-PCM, with 1.2 times the van der Waals radii (1.32 Å for H, and at least 2.4 Å for metals) and no surface tensions. The values in a vacuum are on the same structures. There most ions with two or more negative charges don't bind their last electrons, which only the basis holds in. CCSD(T) is a composite estimate of its basis limit in a vacuum, with ωB97M-V's solvation energy added: Hartree–Fock in quadruple zeta, MP2's correlation extrapolated from triple and quadruple zeta (both by PySCF), and Psi4's DLPNO-CCSD(T) less its local MP2 in triple zeta, with its normal cut-offs, but for a tight one on pairs and looser ones on triples. The bases are jun-cc-pV(n+d)Z for H, B to F and Al to Cl, cc-pwCVnZ for the d block, and aug-cc-pwCVnZ less its highest diffuse shell for the heavier p block, with core potentials from Cu on. The d block's outer cores and the heavier p block's d shells are correlated, and other cores are frozen. On 14 small reactions of ours, the local approximation was 0.014 eV (0.6% of their mean size) from canonical CCSD(T) on average, and at most 0.04 eV (3%), and bound every complex a little too weakly.", "charges_and_bond_orders": "Charges, Wiberg's bond orders (both in intrinsic atomic orbitals) and frontier levels are ωB97M-V's in SMD. Atoms are numbered by their lines in that point's own structure, and angles are in degrees.", "free_energies": "A free energy adds to each method's energy the zero-point and thermal terms of a rigid rotor and harmonic oscillator, with Grimme's free-rotor entropy for soft modes, at 1 mol/L. Each state is the lowest arrangement that was found for it, with no symmetry number or entropy of conformers, so values are for one bond. Changes of conformer and of hydrogen bonds, the moves of protons away from an intermediate's centre or within the reactants' and products' complexes, and a metal's uptake of water are all taken to be fast.", "barriers_and_rates": "The barrier is the largest rise in free energy along the path, from the separate reactants, their complex, or any intermediate that is reached before that rise's top. B3LYP-D4, with estimated thermal terms, judges which minima off the path are so reached. But where such a minimum seemed deep enough to raise the barrier, and its way in lay within about 30 kJ/mol of that top, ωB97M-V at 25 °C settles it for all methods. Every method's barrier is along the path that is lowest by ωB97M-V, which needn't be its own lowest. Rates are Eyring's, with no tunnelling or recrossing. The continuum is that of pure water at 25 °C at every temperature, which is a rough stand-in for a hot or concentrated bath, and its own entropy is counted in the energy. Bringing molecules together costs a gas's entropy here, so a barrier from the separate reactants probably grows too fast with temperature, by roughly 15 kJ/mol in 100 K, and these rates give no reliable activation energy."}, "known_errors": "These calculations missed their check against measurements, in every method. On 31 measured rates of molecules in water, ωB97M-V's barriers are 13 kJ/mol (17%) off on average, which is over a hundredfold in rate. It orders 49 of 53 clearly different pairs of molecules' rates rightly, but its differences are about as far off as the measured ones are large. Against 19 etch rates of Si, Ge and their compounds, each taken as one site's barrier, it's 27 kJ/mol (30%) off, and orders only 16 of 21 clear pairs rightly, so it doesn't predict selectivities. Its 22 activation energies are 30 kJ/mol (51%) too low on average. No molecule tested an oxidation, fluoride's attack on Si, or any bond of Si or Ge but Si–O, and nothing tested HfO₂, ZrO₂, a low-k film or any III–V compound but AlN. For Si–N bonds, ωB97M-V's barriers are 38 kJ/mol (40%) too low on average against six etch rates of silicon nitride, and they wrongly make it faster than silica in dilute HF. In our own tests, three new searches in place of the one, with an earlier and less thorough way of following them up, moved 102 barriers by 4 kJ/mol (6%) on average, 13 of them by over 10, and by at most 26. Converging and vibrating the structures again in a triple-zeta basis on every atom moved 21 smaller cases' barriers by 1.2 kJ/mol (1.4%) on average, and by at most 4. The forces leave out the grid's response. Adding it, on a finer grid, moved 34 structures' free energies by 0.3 kJ/mol on average (0.4% of a typical barrier), and by at most 3.", "separate_reactants": {"about": "The zero of every level is the cluster alone at 1 mol/L, and the etchant together with its waters at 1 mol/L, each in the continuum.", "cluster": {"centre": "Si2", "centre's_charge": 1.85, "centre's_neighbours": [{"atoms": "Si2–N8", "group": "NH(Si), which leaves", "length_ang": 1.714, "bond_order": 0.77, "charge": -1.21, "hydrogen_bonds_accepted": 0}, {"atoms": "Si2–O1", "group": "OH", "length_ang": 1.651, "bond_order": 0.73, "charge": -0.91, "hydrogen_bonds_accepted": 0, "angle_from_the_leaving_atom": 110}, {"atoms": "Si2–O3", "group": "OH", "length_ang": 1.653, "bond_order": 0.73, "charge": -0.91, "hydrogen_bonds_accepted": 0, "angle_from_the_leaving_atom": 116}, {"atoms": "Si2–N4", "group": "NH(Si)", "length_ang": 1.709, "bond_order": 0.78, "charge": -1.21, "hydrogen_bonds_accepted": 0, "angle_from_the_leaving_atom": 106}], "highest_filled_eV": -9.532, "lowest_empty_eV": 0.694}, "etchant_with_its_waters": {"molecules": "HF + 3 H₂O", "highest_filled_eV": -11.694}}, "mechanism": "associative: the centre takes a new group, and the bond breaks afterwards", "lowest_path_found": [{"point": "the reactants' complex", "molecules": "Si₃H₁₀N₃O₂⁺ + F⁻ + 3 H₂O", "free_energy_at_25_C_kJ_per_mol": {"ωB97M-V": 27.0, "PBE0-D3(BJ)": 22.1, "r²SCAN-D4": 19.6, "LC-ωPBE-D3(BJ)": 25.5, "ωB97M-V in C-PCM": 27.8}, "energy_without_thermal_terms_by_ωB97M-V_kJ_per_mol": -41.6, "centre": "Si2", "centre's_charge": 1.86, "centre's_neighbours": [{"atoms": "Si2–N8", "group": "NH₂(Si), which leaves", "length_ang": 1.84, "bond_order": 0.55, "charge": -1.0, "hydrogen_bonds_accepted": 0}, {"atoms": "Si2–O1", "group": "OH", "length_ang": 1.628, "bond_order": 0.79, "charge": -0.92, "hydrogen_bonds_accepted": 0, "angle_from_the_leaving_atom": 104}, {"atoms": "Si2–O3", "group": "OH", "length_ang": 1.614, "bond_order": 0.84, "charge": -0.94, "hydrogen_bonds_accepted": 0, "angle_from_the_leaving_atom": 107}, {"atoms": "Si2–N4", "group": "NH(Si)", "length_ang": 1.699, "bond_order": 0.82, "charge": -1.2, "hydrogen_bonds_accepted": 0, "angle_from_the_leaving_atom": 107}]}, {"point": "saddle 1", "what": "Between the two ends of its descents, Si2–F9 forms.", "unstable_mode_per_cm": "134i", "that_mode_mostly_changes": ["Si2–F9"], "free_energy_at_25_C_kJ_per_mol": {"ωB97M-V": 39.3, "PBE0-D3(BJ)": 44.6, "r²SCAN-D4": 36.0, "LC-ωPBE-D3(BJ)": 41.4, "ωB97M-V in C-PCM": 44.8}, "energy_without_thermal_terms_by_ωB97M-V_kJ_per_mol": -23.5, "centre": "Si2", "centre's_charge": 1.84, "centre's_neighbours": [{"atoms": "Si2–N8", "group": "NH₂(Si), which leaves", "length_ang": 1.891, "bond_order": 0.51, "charge": -0.95, "hydrogen_bonds_accepted": 0}, {"atoms": "Si2–O1", "group": "OH", "length_ang": 1.628, "bond_order": 0.79, "charge": -0.92, "hydrogen_bonds_accepted": 0, "angle_from_the_leaving_atom": 94}, {"atoms": "Si2–O3", "group": "OH", "length_ang": 1.623, "bond_order": 0.81, "charge": -0.91, "hydrogen_bonds_accepted": 0, "angle_from_the_leaving_atom": 96}, {"atoms": "Si2–N4", "group": "NH(Si)", "length_ang": 1.711, "bond_order": 0.76, "charge": -1.2, "hydrogen_bonds_accepted": 0, "angle_from_the_leaving_atom": 101}, {"atoms": "Si2–F9", "group": "F", "length_ang": 2.419, "bond_order": 0.15, "charge": -0.64, "hydrogen_bonds_accepted": 3, "angle_from_the_leaving_atom": 177}], "other_imaginary_modes_counted_as_real_per_cm": ["16i"]}, {"point": "intermediate 1", "what": "an adduct", "molecules": "Si₃H₁₀N₃O₂F + 3 H₂O", "free_energy_at_25_C_kJ_per_mol": {"ωB97M-V": -9.3, "PBE0-D3(BJ)": -4.1, "r²SCAN-D4": -8.0, "LC-ωPBE-D3(BJ)": -8.1, "ωB97M-V in C-PCM": -1.9}, "energy_without_thermal_terms_by_ωB97M-V_kJ_per_mol": -83.4, "centre": "Si2", "centre's_charge": 1.86, "centre's_neighbours": [{"atoms": "Si2–N8", "group": "NH₂(Si), which leaves", "length_ang": 1.992, "bond_order": 0.41, "charge": -0.94, "hydrogen_bonds_accepted": 0}, {"atoms": "Si2–O1", "group": "OH", "length_ang": 1.681, "bond_order": 0.69, "charge": -0.89, "hydrogen_bonds_accepted": 1, "angle_from_the_leaving_atom": 85}, {"atoms": "Si2–O3", "group": "OH", "length_ang": 1.684, "bond_order": 0.68, "charge": -0.88, "hydrogen_bonds_accepted": 1, "angle_from_the_leaving_atom": 86}, {"atoms": "Si2–N4", "group": "NH(Si)", "length_ang": 1.734, "bond_order": 0.76, "charge": -1.2, "hydrogen_bonds_accepted": 0, "angle_from_the_leaving_atom": 93}, {"atoms": "Si2–F9", "group": "F", "length_ang": 1.713, "bond_order": 0.51, "charge": -0.65, "hydrogen_bonds_accepted": 0, "angle_from_the_leaving_atom": 175}]}, {"point": "saddle 2", "what": "Between the two ends of its descents, Si2–N8 breaks.", "unstable_mode_per_cm": "167i", "that_mode_mostly_changes": ["Si2–N8"], "free_energy_at_25_C_kJ_per_mol": {"ωB97M-V": -7.1, "PBE0-D3(BJ)": 0.7, "r²SCAN-D4": -6.5, "LC-ωPBE-D3(BJ)": 0.8, "ωB97M-V in C-PCM": -6.5}, "energy_without_thermal_terms_by_ωB97M-V_kJ_per_mol": -70.5, "centre": "Si2", "centre's_charge": 1.89, "centre's_neighbours": [{"atoms": "Si2–N8", "group": "NH₂(Si), which leaves", "length_ang": 2.453, "bond_order": 0.2, "charge": -0.98, "hydrogen_bonds_accepted": 0}, {"atoms": "Si2–O1", "group": "OH", "length_ang": 1.629, "bond_order": 0.79, "charge": -0.93, "hydrogen_bonds_accepted": 0, "angle_from_the_leaving_atom": 85}, {"atoms": "Si2–O3", "group": "OH", "length_ang": 1.671, "bond_order": 0.69, "charge": -0.88, "hydrogen_bonds_accepted": 1, "angle_from_the_leaving_atom": 78}, {"atoms": "Si2–N4", "group": "NH(Si)", "length_ang": 1.718, "bond_order": 0.77, "charge": -1.2, "hydrogen_bonds_accepted": 0, "angle_from_the_leaving_atom": 86}, {"atoms": "Si2–F9", "group": "F", "length_ang": 1.663, "bond_order": 0.55, "charge": -0.63, "hydrogen_bonds_accepted": 0, "angle_from_the_leaving_atom": 174}]}, {"point": "the products' complex", "molecules": "Si₃H₁₀N₃O₂F + 3 H₂O", "free_energy_at_25_C_kJ_per_mol": {"ωB97M-V": -43.5, "PBE0-D3(BJ)": -43.0, "r²SCAN-D4": -49.4, "LC-ωPBE-D3(BJ)": -36.4, "ωB97M-V in C-PCM": -48.0}, "energy_without_thermal_terms_by_ωB97M-V_kJ_per_mol": -106.2, "centre": "Si2", "centre's_charge": 1.94, "centre's_neighbours": [{"atoms": "Si2–N8", "group": "NH₂(Si), which leaves", "length_ang": 3.746, "bond_order": 0, "charge": -1.0, "hydrogen_bonds_accepted": 1}, {"atoms": "Si2–O1", "group": "OH", "length_ang": 1.636, "bond_order": 0.75, "charge": -0.91, "hydrogen_bonds_accepted": 1}, {"atoms": "Si2–O3", "group": "OH", "length_ang": 1.619, "bond_order": 0.8, "charge": -0.95, "hydrogen_bonds_accepted": 0}, {"atoms": "Si2–N4", "group": "NH(Si)", "length_ang": 1.701, "bond_order": 0.78, "charge": -1.22, "hydrogen_bonds_accepted": 0}, {"atoms": "Si2–F9", "group": "F", "length_ang": 1.618, "bond_order": 0.61, "charge": -0.59, "hydrogen_bonds_accepted": 0}]}], "barrier": {"at_25_C_kJ_per_mol": {"ωB97M-V": 39.3, "PBE0-D3(BJ)": 44.6, "r²SCAN-D4": 36.0, "LC-ωPBE-D3(BJ)": 41.4, "ωB97M-V in C-PCM": 44.8}, "range_over_the_methods_kJ_per_mol": 8.8, "that_range_as_percent_of_ωB97M-V's_barrier": 22, "by_ωB97M-V_it_runs": "from the separate reactants to saddle 1", "its_parts_by_ωB97M-V_kJ_per_mol": {"energy_in_a_vacuum": -14.5, "the_continuum": -8.9, "zero_point_energy": 13.6, "thermal_enthalpy": 0.2, "minus_T_times_entropy": 48.9}, "the_same_rise_by_the_structures'_B3LYP-D4_kJ_per_mol": 44.7}, "rates": [{"celsius": 25, "barrier_by_ωB97M-V_kJ_per_mol": 39.3, "log10_of_the_rate_per_second_with_1_mol_per_L_of_etchant": {"ωB97M-V": 5.9, "PBE0-D3(BJ)": 5.0, "r²SCAN-D4": 6.5, "LC-ωPBE-D3(BJ)": 5.5, "ωB97M-V in C-PCM": 4.9}, "log10_of_the_dilute_rate_constant_from_the_separate_reactants_by_ωB97M-V_L_per_mol_s": 5.9}, {"celsius": 80, "barrier_by_ωB97M-V_kJ_per_mol": 49.0, "log10_of_the_rate_per_second_with_1_mol_per_L_of_etchant": {"ωB97M-V": 5.6, "PBE0-D3(BJ)": 4.8, "r²SCAN-D4": 6.1, "LC-ωPBE-D3(BJ)": 5.3, "ωB97M-V in C-PCM": 4.8}}], "net_reaction": {"about": "That bond's reaction with the neutral reagent, between separate molecules in the continuum with no explicit water, each at 1 mol/L but for water, which is pure. Against eight measured equilibria, ωB97M-V's net reactions are 28 kJ/mol (109%) too favourable for the four in which HF replaces a borate's OH, and 6 (47%) off on average for the rest. Against the NBS tables (Wagman et al., J. Phys. Chem. Ref. Data 11, Suppl. 2, 1982), ωB97M-V in SMD hydrates a lone HF 14 kJ/mol (43%) too weakly, and a water 4 kJ/mol (16%) too strongly, which by itself makes the side with HF too high.", "smiles": "F + O[Si]1(O)N[SiH2]N[SiH2]N1 >> N[SiH2]N[SiH2]N[Si](O)(O)F", "free_energy_at_25_C_kJ_per_mol": {"ωB97M-V": -70.0, "PBE0-D3(BJ)": -71.3, "r²SCAN-D4": -80.2, "LC-ωPBE-D3(BJ)": -65.5, "CCSD(T)": -67.3, "ωB97M-V in C-PCM": -71.4}, "energy_without_thermal_terms_by_ωB97M-V_kJ_per_mol": -112.8}, "other_saddles_or_held_points": {"about": "These are the structures' own B3LYP-D4 energies, with no thermal terms, above the reactants' complex. None is on the paths above.", "list": [{"between": ["the reactants' complex", "an adduct"], "is_a_saddle": true, "energy_kJ_per_mol": 44.2, "changing_bonds_ang": ["Si–F 2.59"]}]}, "starts_in_the_search": 9376, "series": ["Si(OH)₂ in a ring of NH and SiH₂, in which what changes is the ring's size", "Si(OH)₂–NH in the ring Si(OH)₂NH(SiH₂NH)₂ with each etchant"], "structures_ang": {"the separate cluster": ["O 2.888 0.166 -0.061", "Si 1.326 0.661 0.145", "O 1.618 2.244 0.519", "N 0.466 -0.119 1.399", "Si -0.906 -1.169 1.276", "N -1.825 -0.669 -0.099", "Si -1.240 0.029 -1.561", "N 0.431 0.388 -1.290", "H 3.028 -0.765 -0.286", "H 0.852 2.788 0.754", "H 0.819 0.038 2.346", "H -0.475 -2.589 1.155", "H -1.737 -1.056 2.500", "H -2.838 -0.775 -0.021", "H -1.320 -0.876 -2.740", "H -2.066 1.223 -1.889", "H 0.979 0.482 -2.148"], "the reactants' complex": ["O 0.027 -0.086 -2.039", "Si 0.283 -0.975 -0.699", "O -0.813 -2.129 -0.430", "N 1.855 -1.617 -0.651", "Si 3.364 -0.771 -0.506", "N 2.986 0.527 0.578", "Si 1.671 0.503 1.671", "N 0.161 0.236 0.681", "F -3.115 -1.134 -0.271", "O -2.263 -0.298 2.062", "O -0.972 2.630 -0.337", "O -2.508 0.859 -1.786", "H -0.876 0.319 -2.125", "H -1.782 -1.825 -0.388", "H 1.916 -2.633 -0.744", "H 3.879 -0.180 -1.764", "H 4.357 -1.745 0.006", "H 3.515 1.397 0.500", "H 1.526 1.801 2.351", "H 1.681 -0.637 2.607", "H -0.640 -0.041 1.307", "H -0.161 1.161 0.295", "H -2.699 -0.636 1.233", "H -2.276 -1.044 2.679", "H -1.651 2.141 -0.856", "H -1.463 3.074 0.370", "H -3.133 0.999 -2.513", "H -2.870 0.106 -1.231"], "saddle 1": ["O -0.906 0.855 1.399", "Si -0.353 0.847 -0.132", "O -1.284 1.356 -1.361", "N 0.915 -0.234 -0.519", "Si 2.266 -0.636 0.481", "N 2.839 0.929 0.962", "Si 2.438 2.344 0.099", "N 0.606 2.465 0.063", "F -1.697 -1.155 -0.332", "O -3.132 -0.403 -2.318", "O -0.185 -3.337 -0.323", "O -2.413 -1.296 2.137", "H -1.426 0.091 1.751", "H -1.961 0.765 -1.777", "H 0.697 -0.900 -1.261", "H 1.962 -1.409 1.710", "H 3.215 -1.419 -0.345", "H 3.343 1.033 1.844", "H 2.933 3.546 0.793", "H 2.796 2.323 -1.330", "H 0.272 2.924 0.922", "H 0.323 3.098 -0.699", "H -2.681 -0.909 -1.591", "H -2.865 -0.838 -3.142", "H -0.794 -4.077 -0.458", "H -0.758 -2.531 -0.341", "H -1.905 -1.982 2.597", "H -2.245 -1.448 1.171"], "intermediate 1": ["O 0.294 1.361 -1.917", "Si -0.874 1.067 -0.745", "O -0.603 1.655 0.809", "N -2.230 0.030 -1.052", "Si -2.578 -1.642 -1.291", "N -1.569 -2.517 -0.190", "Si -0.431 -1.754 0.829", "N 0.284 -0.461 -0.201", "F -1.761 2.467 -1.175", "O 1.237 1.216 2.787", "O 3.226 0.207 1.209", "O 3.073 1.339 -1.360", "H 0.652 -0.892 -1.059", "H -1.044 2.500 0.984", "H -3.056 0.598 -1.250", "H -4.029 -1.831 -1.035", "H -2.309 -2.132 -2.670", "H -1.511 -3.532 -0.287", "H -0.985 -1.059 2.006", "H 0.623 -2.708 1.233", "H 1.113 -0.051 0.249", "H 2.538 0.523 1.848", "H 0.541 1.374 2.103", "H 0.844 0.578 3.402", "H 3.211 -0.760 1.274", "H 3.122 0.933 -0.468", "H 2.116 1.356 -1.569", "H 0.105 2.136 -2.467"], "saddle 2": ["O 0.022 1.610 -1.442", "Si -1.219 1.217 -0.462", "O -1.000 1.487 1.172", "N -2.380 0.051 -0.954", "Si -2.364 -1.542 -1.621", "N -1.675 -2.608 -0.447", "Si -0.697 -2.052 0.849", "N 0.186 -0.685 0.187", "F -2.146 2.569 -0.746", "O 1.435 1.630 2.456", "O 3.455 0.674 0.870", "O 2.414 0.383 -1.625", "H 0.771 -0.949 -0.611", "H -1.512 2.239 1.511", "H -3.305 0.482 -1.032", "H -3.767 -1.902 -1.937", "H -1.581 -1.609 -2.885", "H -1.676 -3.610 -0.644", "H -1.436 -1.524 2.020", "H 0.166 -3.172 1.299", "H 0.805 -0.221 0.856", "H 2.738 1.030 1.452", "H 1.337 1.106 3.266", "H 0.550 1.597 2.023", "H 4.182 1.310 0.945", "H 2.860 0.517 -0.748", "H 2.961 0.858 -2.269", "H 0.878 1.113 -1.483"], "the products' complex": ["O 1.915 0.886 0.325", "Si 0.960 1.979 -0.428", "O -0.437 2.208 0.357", "N 0.748 1.579 -2.068", "Si -0.527 0.603 -2.731", "N -0.950 -0.664 -1.639", "Si -2.280 -0.777 -0.552", "N -1.924 0.033 0.961", "F 1.733 3.400 -0.377", "O 0.221 -1.948 2.038", "O 1.490 0.320 2.885", "O 1.604 -1.796 -0.335", "H 1.800 0.761 1.313", "H -1.006 1.405 0.621", "H 1.499 1.837 -2.710", "H -0.021 0.094 -4.028", "H -1.776 1.372 -2.948", "H -0.181 -1.311 -1.431", "H -2.574 -2.215 -0.333", "H -3.449 -0.078 -1.128", "H -2.743 0.334 1.495", "H 1.830 -0.847 -0.194", "H 0.374 -2.772 2.524", "H -1.320 -0.512 1.586", "H 0.847 0.920 3.293", "H 0.989 -0.515 2.703", "H 0.724 -2.038 1.191", "H 2.454 -2.259 -0.391"]}, "run_times": ["search by a learned potential (OrbMol-v2) plus a model of solvation (28 atoms): 942 s on 32 vCPUs (AMD EPYC).", "convergence of saddles, with the descents to their ends, by B3LYP-D4 in C-PCM water, in PySCF, 3 runs (28 atoms): 717 to 804 s each on 8 vCPUs (AMD EPYC).", "relaxation of the lowest candidates by B3LYP-D4 in C-PCM water, in PySCF, 5 runs (17 to 28 atoms): 213 to 486 s each on 8 vCPUs (AMD EPYC, Intel Xeon).", "vibrations by B3LYP-D4 in C-PCM water, in PySCF, 5 runs (28 atoms): 471 to 784 s each on 32 vCPUs (AMD EPYC, Intel Xeon).", "def2-TZVPD single points in PySCF, in four functionals in SMD water, and in ωB97M-V also in C-PCM and a vacuum, 10 runs (2 to 28 atoms): 11 to 1,213 s each on 4 vCPUs (AMD EPYC).", "search by a learned potential (OrbMol-v2) plus a model of solvation, 3 runs (11 to 19 atoms): 175 to 238 s each on 16 vCPUs (AMD EPYC).", "vibrations by B3LYP-D4 in C-PCM water, in PySCF, 2 runs (17 to 19 atoms): 211 to 235 s each on 16 vCPUs (AMD EPYC).", "relaxation of the lowest candidates by B3LYP-D4 in C-PCM water, in PySCF, 2 runs (2 to 11 atoms): 12 to 117 s each on 4 vCPUs (AMD EPYC).", "vibrations by B3LYP-D4 in C-PCM water, in PySCF, 2 runs (2 to 11 atoms): 7 to 113 s each on 4 vCPUs (AMD EPYC).", "search by a learned potential (OrbMol-v2) plus a model of solvation (2 atoms): 11 s on 4 vCPUs (AMD EPYC)."]}